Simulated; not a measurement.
{"formula": "CoO", "space_group": "R-3m", "property": "the elastic constants, and the bulk, shear and Young's moduli", "method": {"name": "small strains, starting from the crystal as relaxed in BLYP", "program": "our DFT code", "run_in": "BLYP", "as_run": ["Our DFT code strained the relaxed crystal, in BLYP."], "by_quantity": ["bulk modulus: BLYP, Hill's mean", "elastic constant C₁₁, elastic constant C₁₂, elastic constant C₁₃, elastic constant C₃₃, elastic constant C₄₄, elastic constant C₆₆: BLYP; in the listed cell's axes, as a mean over any domains of the calculated R-3m structure"], "in_general": "The cell is strained slightly along each independent direction, its atoms are relaxed, and the elastic constants are read from the stresses, in the ground state's own method and magnetic order. The moduli are Hill's means for a dense polycrystal at 0 K. They say how a perfect crystal gives at first, and nothing of when it yields or breaks. Our DFT code, VASP or ABINIT gives the forces and stresses, and our own scripts fit the constants to them. Outside our DFT code they also relax the atoms, and they correct VASP's stress for its cutoff.", "caveats": ["The ground state's runs didn't search the filling of the open d or f shell, so a state of lower energy, perhaps with a gap, may have been missed."]}, "notes": ["Our DFT code strained the relaxed crystal, in BLYP."], "values": {"bulk_modulus_in_GPa": 171, "shear_modulus_in_GPa": 59, "Young's_modulus_in_GPa": 160}, "structure": {"cell": {"a": 2.904, "c": 7.967}, "sites": [["Co", "3a", 0, 0, 0], ["O", "3b", 0, 0, 0.5]], "relaxed_in": "BLYP", "starting_structure": "a measured one from the Crystallography Open Database"}, "notes_on_the_results": {"notes": ["Elastic constants in GPa (atoms relaxed under strains of about 2%, x along a and y in the plane of a and b): C₁₁ = 217, C₁₂ = 115, C₁₃ = 152, C₃₃ = 326, C₄₄ = 69.4, C₁₄ = −2.1.", "A polycrystal, by Hill's mean: bulk modulus 171 GPa, shear modulus 59.5 GPa, Young's modulus 160 GPa, Poisson's ratio 0.34."]}, "run_times": {"this_calculation": ["Our DFT code, BLYP relaxation in a fixed cell for the elastic constants, 5 runs (4 atoms, 25×25×25 k-mesh, spin-polarised, 1 step): 72 s to 4.5 min each on 16 vCPUs (Intel Xeon), summing to 13 min."]}}